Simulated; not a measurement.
{"formula": "Zn4Ta2O9", "space_group": "P-1", "property": "band gap under pressure", "method": {"name": "r²SCAN, from cells of slightly less and more volume with the shape and atoms relaxed, at 0 K", "program": "dft", "known_error": "In our tests of r²SCAN on nine mostly stiff crystals without moments, the gap's dE/d ln V was on average 1.0 eV from the measured one and its dE/dP 7 meV per GPa, though a soft crystal's error per GPa can be many times that."}, "notes": ["The slopes leave out spin–orbit coupling, which can change them.", "The remaining notes are on the crystal's structure and ground state.", "In a wide-gap oxide of Ti, V, Nb, Ta, Mo or W, the gap in r²SCAN is typically 0 to 15% below the measured edge of absorption, by our tests."], "caution": "Some of these results are doubtful; see the notes after them.", "values": {"gap_slope_with_pressure_meV_per_GPa": null, "gap_slope_with_log_volume_eV": null, "least_direct_gap_slope_with_log_volume_eV": 1.28, "hydrostatic_bulk_modulus_GPa": 133}, "structure": {"cell": {"a": 8.735, "b": 8.805, "c": 10.367, "alpha": 87.17, "beta": 87.34, "gamma": 61.31}, "sites": [["Zn", "2i", 0.0068, 0.258, 0.2308], ["Zn", "2i", 0.04, 0.3441, 0.5664], ["Zn", "2i", 0.1028, 0.561, 0.0585], ["Zn", "2i", 0.2215, 0.8006, 0.2571], ["Zn", "2i", 0.3283, 0.5955, 0.5453], ["Zn", "2i", 0.3394, 0.0641, 0.0695], ["Zn", "2i", 0.3611, 0.6738, 0.9613], ["Zn", "2i", 0.4283, 0.8951, 0.4522], ["Ta", "1a", 0, 0, 0], ["Ta", "1b", 0, 0, 0.5], ["Ta", "2i", 0.3068, 0.002, 0.7423], ["Ta", "2i", 0.3251, 0.3538, 0.2969], ["Ta", "2i", 0.3328, 0.3532, 0.8009], ["O", "2i", 0.0898, 0.0483, 0.3373], ["O", "2i", 0.0926, 0.7593, 0.9417], ["O", "2i", 0.0969, 0.056, 0.8372], ["O", "2i", 0.1166, 0.7537, 0.446], ["O", "2i", 0.1267, 0.4128, 0.9074], ["O", "2i", 0.1259, 0.4076, 0.4061], ["O", "2i", 0.218, 0.5631, 0.701], ["O", "2i", 0.2233, 0.9527, 0.5829], ["O", "2i", 0.2228, 0.2639, 0.1712], ["O", "2i", 0.2303, 0.9139, 0.078], ["O", "2i", 0.2378, 0.572, 0.2019], ["O", "2i", 0.2407, 0.2351, 0.6728], ["O", "2i", 0.4099, 0.0869, 0.8798], ["O", "2i", 0.4364, 0.4216, 0.9253], ["O", "2i", 0.442, 0.7668, 0.813], ["O", "2i", 0.4527, 0.4008, 0.4247], ["O", "2i", 0.4542, 0.7534, 0.3108], ["O", "2i", 0.4631, 0.0924, 0.3756]], "relaxed_in": "r²SCAN", "starting_structure": "a calculated one from the Materials Project"}, "ground_state": {"method": "r²SCAN", "program": "dft", "energy_above_hull_meV_per_atom": 29, "band_gap_eV": 3.53, "band_gap_with_spin_orbit_eV": 3.49, "magnetic_order": "none"}, "notes_on_the_results": {"notes": ["With 2% less and more volume (steps of 0.02 in ln V), and the shape and atoms relaxed, the pressure changes by +2.64 and −2.68 GPa, which is a bulk modulus of 133 GPa. Each 1% of volume changes a by 0.29%, b by 0.46% and c by 0.29%, and the angles too.", "The r²SCAN gap changes by −40 meV when squeezed and by −6 meV when stretched. Those make no single slope, as the bottom of the conduction bands moves to another k-point when stretched. The squeezed side alone gives a dE/d ln V of 2.02 eV and the stretched side −0.28, and neither counts as a result.", "The least direct gap changes by −28 meV when squeezed and by +23 meV when stretched, so its dE/d ln V is 1.28 eV and its dE/dP is −9.6 meV per GPa."]}, "run_times": {"this_property": ["r²SCAN relaxation in a fixed cell, 9 runs (60 atoms, 75 k-points): from 2.1 min to 4.3 min (both of those: 6 steps) on 16 vCPUs, summing to 28 min.", "r²SCAN single point with band energies, 3 runs (60 atoms, 18 k-points): from 39 s (bands at 54 k-points) to 69 s (bands at 53 k-points) on 16 vCPUs, summing to 2.7 min.", "Together these used 8.2 vCPU-hours."]}}